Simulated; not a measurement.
{"material": "amorphous Hf₈₂Ta₁₈ oxide", "nominal_atomic_percent": {"Hf": 26.54, "O": 67.64, "Ta": 5.83}, "how_its_cells_were_made": "The learned potential PET-MAD-S 1.6 cooled 6 melts of about 102 atoms (starting temperature 4100 to 4500 K) at 91 to 99 K/ps, with its pressure corrected to DFT's, to 45% of their starting temperature, and then to 300 K in a few ps. VASP, in r²SCAN+rVV10 without spin, then relaxed each glass's atoms and volume at 0 K. Springs kept the hot anions from pairing. So fast a quench leaves more disorder than a real glass has, and the composition may really crystallise or unmix.", "cell": "Number 3 of 6. One cell's values scatter about the glass's.", "atoms_in_the_cell": {"Hf": 27, "O": 69, "Ta": 6}, "structure": {"method": "A learned potential's quench, last relaxed in r²SCAN+rVV10 by our DFT code.", "cubic_cell_side_angstrom": 10.791, "positions_angstrom": {"Hf": [[1.3, 0.51, 1.68], [8.24, 5.98, 3.17], [4.47, 8.89, 0.3], [8.62, 1.82, 6.68], [7.63, 9.48, 6.17], [9.35, 5.22, 8.99], [5.57, 1.17, 2.32], [6.03, 6.82, 8.05], [1.59, 0.15, 7.01], [6.79, 6.54, 0.38], [5.38, 1.95, 7.26], [5.74, 3.44, 4.52], [0.9, 2.25, 4.94], [0.46, 7.59, 6.58], [3.66, 10.46, 4.45], [1.2, 2.59, 9.07], [6.95, 2.83, 10.08], [7.51, 10.19, 9.62], [1.46, 9.33, 9.82], [2.7, 3.44, 1.76], [8.46, 5.43, 6.16], [4.61, 5.8, 2.59], [6.75, 8.92, 2.61], [10.18, 9.43, 4.3], [4.13, 4.56, 9.65], [3.96, 1.26, 10.31], [4.54, 9.69, 7.87]], "O": [[6.3, 7.03, 3.64], [2.57, 6.14, 2.99], [6.11, 4.86, 10.11], [2.53, 1.15, 5.36], [5.48, 2.17, 0.59], [6.98, 7.19, 6.14], [6.86, 2.39, 5.84], [9.13, 9.24, 10.17], [6.97, 2.48, 3.14], [9.34, 2.44, 1.98], [3.33, 8.78, 9.28], [9.59, 2.44, 4.78], [8.64, 3.84, 10.41], [4.46, 3.33, 6.12], [2.09, 10.07, 3.16], [5.81, 9.36, 4.72], [8.28, 8.8, 3.99], [0.14, 4.16, 9.69], [5.8, 0.07, 6.79], [6.69, 9.01, 0.43], [6.64, 8.86, 8.12], [8.31, 0.33, 5.1], [4.63, 7.83, 6.92], [0.03, 8.01, 2.41], [8.71, 6.62, 10.31], [10.17, 0.21, 2.93], [7.56, 5.55, 8.05], [4.54, 5.45, 7.85], [3.65, 8.22, 4.06], [0.96, 8.18, 4.73], [5.33, 7.29, 9.87], [6.58, 5.26, 1.93], [3.35, 1.49, 1.63], [1.83, 3.98, 5.34], [7.76, 1.08, 10.55], [1.18, 0.48, 9.04], [7.19, 2.26, 8.21], [2.82, 3.02, 10.4], [8.39, 0.01, 7.69], [3.8, 5.06, 0.83], [4.51, 5.65, 4.92], [5.27, 10.53, 9.78], [2.71, 8.19, 1.2], [0.33, 9.78, 0.69], [9.42, 5.08, 1.91], [7.28, 4.77, 4.65], [5.24, 7.45, 1.56], [0.58, 2.01, 0.35], [10.05, 6.27, 7.44], [0.22, 0.12, 5.53], [7.36, 0.1, 2.52], [1.06, 4.47, 1.4], [3.19, 9.78, 6.31], [4.34, 3.76, 3.01], [9.52, 6.18, 4.7], [4.92, 10.03, 2.15], [1.01, 9.05, 7.8], [2.13, 6.43, 6.6], [2.75, 10.53, 0.18], [1.36, 2.25, 2.99], [0.47, 7.47, 10.25], [0.63, 2.1, 7.15], [2.52, 3.99, 8.12], [4.84, 1.3, 4.15], [3.58, 0.88, 8.14], [8.2, 7.53, 1.77], [9.53, 8.72, 6.17], [9.15, 3.79, 7.18], [4.97, 2.8, 9.08]], "Ta": [[3.05, 4.83, 6.46], [8.64, 1.39, 3.36], [9.93, 8.07, 0.58], [1.96, 7.89, 2.9], [5.16, 7.54, 5.11], [10.24, 3.68, 0.88]]}}, "density": {"method": "The volume that VASP's r²SCAN+rVV10 gave after the learned potential's quench.", "known_error": "It was 4% from the measured density (root mean square) in 45 oxide glasses and dense films.", "g_per_cm3": 9.26}, "thermal_conductivity": {"method": "Calculated by the harmonic theory of Allen and Feldman, in r²SCAN+rVV10 without spin, by our plane-wave PAW DFT code. That relaxed the cell's atoms again at its volume, to 0.003 eV/Å, and found its force constants by perturbation theory, at 500 eV and Γ. They were interpolated to 4×4×4 wavevectors, with the long-ranged forces of the Born charges. A mode's diffusivity sums its couplings to the others by the heat flux, and we gave that sum's delta function a Gaussian's standard deviation of 1.1 meV, which is four spacings of the lower half of the modes. The modes have Bose–Einstein statistics, and the structure is frozen at every temperature. Anharmonicity, the long free paths of sound waves, any electrons' heat and a film's interfaces are left out.", "known_error": "It usually reads low, and it failed its check on films. For about 55 bulk oxide glasses at room temperature, it gave a median 0.8 of the measured value, and 0.65 to 1.1 for eight in ten. About a quarter of those were measured as diffusivities, which we multiplied by our own heat capacities. For 19 oxide and nitride films the median was 0.8 too, but that range was 0.5 to 1.6, and it predicted the changes between one laboratory's films no better than assuming none. In–Zn and In–Ga–Zn oxides read 0.45 to 0.75, and no oxide of Hf or Zr could be checked. Other temperatures are nearly unchecked, and the cold values can be much lower still, as Si₃N₄'s was at 100 K.", "at_300_k_w_per_m_k": 0.839, "along_x_y_and_z_at_300_k_w_per_m_k": [0.78, 0.791, 0.946], "by_temperature_w_per_m_k": {"100 K": 0.402, "150 K": 0.559, "200 K": 0.681, "250 K": 0.772, "300 K": 0.839, "400 K": 0.923, "500 K": 0.971, "600 K": 0.999}}, "dielectric_response": {"method": "Perturbation theory in r²SCAN+rVV10 by our DFT code, on a shifted 2×2×2 mesh, with the ions' part from the harmonic modes at Γ. One soft mode can dominate that part in a cell.", "known_error": "These weren't themselves checked against measurements. In 356 oxide cells both constants were a median 2% above those of a method in VASP, whose static constant erred by about 25% against measured oxides. That one was 1.6 to 1.8 times too high for five of nine films with much La or Zr, and only 0.4 to 0.6 of the four highest measured constants, those of Nb₂O₅, SrTa₂O₆, LaLuO₃ and a bismuth borate.", "electronic_dielectric_constant": 4.49, "static_dielectric_constant": 21.5, "mean_born_charges_e": {"Hf": 5.04, "O": -2.52, "Ta": 6.34}}, "run_times": ["r²SCAN+rVV10 relaxation, perturbation theory with a field and Allen–Feldman sums in our DFT code (102 atoms): 855 s on 16 vCPUs (AMD EPYC)."]}